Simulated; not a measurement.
{"formula": "TlGdP2Se6", "space_group": "P2_1", "property": "Mössbauer parameters", "of": {"nucleus": "155Gd"}, "method": {"name": "r²SCAN+rVV10", "program": "dft", "known_error": "In our tests its isomer shifts missed 17 measured ones by 0.02 mm/s on average, of a range of 0.7."}, "notes": ["The parameters are for atoms at rest. Velocities are for the γ ray of 86.5 keV. The coupling is eQVzz, for the ground level's tabulated quadrupole moment Q of +1270 mb (Stone, IAEA, INDC(NDS)-0833, 2021).", "The isomer shift is against a source in SmPd₃, from the density at the nucleus by a straight line that is fitted to the measured shifts of 17 sites. Thirteen of those sites are in closely related silicides, and none is in an oxide. In our tests on three metals, Vzz was 0.4 to 1.6 times the measured one.", "Spin–orbit coupling is left out, which can move the gradients at and beside Tl and Gd. In our tests it moved some heavy elements' by next to nothing, and Bi's in Bi₂Se₃ by over half.", "The gradients are those of the magnetic state, whose order, uneven filling of the orbitals or slight distortion can give a site a gradient or an asymmetry that the structure's symmetry forbids.", "Where the asymmetry is near 1, the signs and Vzz's axis say little.", "The remaining notes are on the crystal's structure and ground state.", "The gap in r²SCAN+rVV10 is typically 20 to 30% too narrow, by our tests.", "r²SCAN+rVV10 can choose the wrong magnetic order, or give one to a crystal that really has none."], "caution": "The crystal's structure or ground state is in some doubt; see the notes after the results.", "values": {"sites": {"Gd": {"isomer_shift_mm_per_s": 0.61, "quadrupole_coupling_mm_per_s": -2.59, "Vzz_1e21_V_per_m2": -5.89, "asymmetry": 0.88, "Vzz_axis": "at 82° to its shortest bond (to Se)"}}}, "structure": {"cell": {"a": 6.781, "b": 7.578, "c": 10.146, "beta": 90.79}, "sites": [["Tl", "2a", 0.1849, 0, 0.492], ["Gd", "2a", 0.2867, 0.7791, 0.9979], ["P", "2a", 0.187, 0.2869, 0.8218], ["P", "2a", 0.3113, 0.5064, 0.7], ["Se", "2a", 0.0901, 0.692, 0.261], ["Se", "2a", 0.098, 0.7161, 0.7286], ["Se", "2a", 0.132, 0.41, 0.0167], ["Se", "2a", 0.3499, 0.411, 0.5042], ["Se", "2a", 0.4246, 0.0873, 0.8253], ["Se", "2a", 0.4272, 0.0878, 0.1782]], "relaxed_in": "r²SCAN+rVV10", "starting_structure": "a guess, made by putting other elements into another crystal's structure, and relaxing or resizing it with learned potentials"}, "ground_state": {"method": "r²SCAN+rVV10", "program": "dft", "energy_above_hull_meV_per_atom": 0, "magnetic_order": "ferromagnetic", "kind_of_order_is_decided_in_this_method": false}, "notes_on_the_results": {"notes": ["No hyperfine field is given, since in our tests at Eu and Gd its contact part was 3 to 8 times the whole measured field.", "The remaining notes are on the crystal's structure and ground state.", "The magnetic order is undecided, since the lowest states are too close to rank with confidence."]}, "run_times": {"this_property": ["r²SCAN+rVV10 single point with electric field gradients (20 atoms, 72 k-points, spin-polarised): 82 s on 16 vCPUs (AMD EPYC)."]}}